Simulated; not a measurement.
{"formula": "ZrTi2Ni9", "space_group": "R-3m", "property": "phonon-limited electrical resistivity", "method": {"name": "Harmonic phonons and their coupling to the electrons by linear response in r²SCAN, without spin–orbit coupling, and then the Boltzmann equation, whose result our own script scales to the converged plasma energy", "program": "dft", "known_error": "In our tests it gave 0.35 to 1.6 times the measured resistivities of 37 compounds, and typically 0.85 times."}, "notes": ["The mesh of phonons stands for a supercell 13 Å wide. The electrons' smearing of 0.4 eV, with which the phonons were calculated, can hide a weak charge-density wave. For the sums over the Fermi surface, the phonons and their coupling were interpolated onto a much denser mesh.", "The resistivity that is given without an axis is the inverse of the conductivity's mean over directions, the mean free path is a mean too, and the plasma energy a root mean square.", "In our tests on 20 superconductors, λ in r²SCAN was typically 1.5 times the value inferred from experiment."], "caution": "Some of these results are doubtful; see the notes after them.", "values": {"resistivity_300K_microohm_cm": 22, "resistivity_by_axis_300K_microohm_cm": {"a": 25, "c": 19}, "resistivity_rise_300K_percent_per_K": 0.39, "resistivity_77K_microohm_cm": 2.4, "resistivity_of_8nm_wire_along_best_of_three_axes_300K_microohm_cm": 59, "current_weighted_mean_free_path_300K_nm": 37, "drude_lifetime_300K_fs": 55, "electronic_thermal_conductivity_by_wiedemann_franz_300K_W_per_m_K": 33, "plasma_energy_eV": 2.0, "plasma_energy_by_axis_eV": {"a": 1.9, "c": 2.3}, "root_mean_square_fermi_speed_1e6_m_per_s": 0.27, "states_of_both_spins_at_fermi_level_per_eV_per_atom": 0.24, "electron_phonon_coupling_lambda": 0.08, "transport_electron_phonon_coupling": 0.09, "phonon_energy_below_which_half_of_the_transport_coupling_lies_meV": 25, "phonon_energy_below_which_half_of_the_resistivity_at_77K_lies_meV": 20}, "structure": {"cell": {"a": 5.125, "c": 18.794}, "sites": [["Zr", "3a", 0, 0, 0], ["Ti", "6c", 0, 0, 0.2188], ["Ni", "9e", 0.5, 0, 0], ["Ni", "18h", 0.1587, 0.8413, 0.5545]], "relaxed_in": "r²SCAN", "starting_structure": "a calculated one from the Materials Project"}, "ground_state": {"method": "r²SCAN", "program": "dft", "energy_above_hull_meV_per_atom": 21, "magnetic_order": "none"}, "notes_on_the_results": {"notes": ["In μΩ cm, the resistivity is 1207 times the transport coupling, λ_tr, over the square of the plasma energy in eV, times 0.92 for how fully 300 K excites the phonons, and times 0.88 for the rest: the current favours the states that scatter least, and the bands change within kT of the Fermi level. The rise with temperature and the value at 77 K are by Ziman's formula, which at 77 K lay 10 to 80% above the full Boltzmann equation in our tests.", "The wire is a square one along c, the best of three directions at right angles, whose walls scatter every electron diffusely. Wires in other directions may differ: in our two tests on cubic metals, they gave up to 7% more in NiAl, and about twice as much in ReO₃.", "The mean free path isn't scaled to the converged plasma energy, and its convergence with the mesh for the Fermi surface wasn't checked. With an eighth of the points on the mesh for the Fermi surface, the resistivity comes out within 1%, and the wire's differs by under 1%. The full mesh's density of states is within 3% of the converged one. The phonons' own mesh wasn't refined. At q = (0, 0, 1.5) and q = (0.5, 0, 0.5) in the reciprocal axes of the cell that is given, where a distortion would double the primitive cell, the phonons are merely interpolated, so an instability there could be missed."]}, "run_times": {"this_property": ["r²SCAN single point, 2 runs (12 atoms): 6 s (108 k-points) and 28 s (675 k-points) on 4 vCPUs.", "r²SCAN relaxation (12 atoms, 320 k-points, 3 steps): 9 s on 16 vCPUs (Intel Xeon).", "r²SCAN DFPT electron–phonon coupling with its ground state, Boltzmann resistivity and Eliashberg equations (12 atoms, 128 k-points, 16-point q-mesh, 3,456-point fine k- and q-mesh): 23 min on 60 vCPUs (Intel Xeon).", "Together these used 23 vCPU-hours."]}}